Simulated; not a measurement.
{"fragment": "CH3CH2CH2CH", "formula": "C4H8", "face": "RuAl(110)", "about": "Part of a network of reactions for the thermal atomic layer deposition of RuAl on itself. The slab was cut from the crystal at rev-vdW-DF2's lattice (a = 2.993 Å), and is 6.3 Å thick, with its lowest 50% of atoms held and Al and Ru outermost. In rev-vdW-DF2 its surface energy is 42% above that of the lowest face that was tried, (100), at chemical potentials midway between those of the film's equilibria with its two neighbouring solids. In rev-vdW-DF2's tests of this slab with Cl, CO and an adatom, a finer k-mesh than the energies' moved an energy of adsorption by up to 0.007 eV (0.4%), a wider cell (where the site was the same) by 0.01 eV (0.6%), and more held layers by 0.05 eV (2.7%), where the percentages are of those energies' mean size. The clean slab has no moment in rev-vdW-DF2, but r²SCAN+rVV10 has a magnetic state that is 1 meV an atom lower, which isn't used.", "method": "Plane-wave PAW DFT. rev-vdW-DF2 made the structures and vibrations, from starts that learned potentials proposed, and r²SCAN+rVV10, optB88-vdW and RPBE are single points on those structures. optB88-vdW is close kin to rev-vdW-DF2, so their agreement shows little, and RPBE has no dispersion, so it binds large fragments too weakly. A star marks what is adsorbed. Each fragment is alone in its cell on a clean face, where a film that grows is crowded and rough. Energies are electronic, with no zero-point energy unless they say so. The slab is Al32Ru32, with its lowest 32 atoms held, in a cell of 1.01 nm² by 25 Å, with a dipole correction. Its k-mesh is 2×2 shifted for structures and 3×3 for energies, which are extrapolated from a Gaussian smearing of 0.2 eV. Each energy had a search for lower electronic states. rev-vdW-DF2's also tested for a magnet, and the other methods have spin only where it found one. Free molecules and solids were relaxed in rev-vdW-DF2 too, in cells and meshes of their own, and each method has one cutoff for them and the slab. Atoms count as bonded within 1.22 times the sum of their covalent radii plus 0.1 Å, and hollows of different stacking aren't told apart. Wavenumbers are with the slab held still, so by the reduced mass the stretch of a bond to one of its atoms is too low, by up to about half where that atom is much the lighter.", "search": "The learned potential PET-MAD relaxed 112 starts, which were made by docking it at random sites. It then tried 64 changes to the lowest. Another learned potential relaxed 144 more starts. DFT relaxed 5 of the proposed structures.", "known_errors": ["Against 9 binding energies of H, O and small molecules on Ru, Rh and Ir, derived from measurements, the mean absolute error was 0.33 eV (29% of the mean size) in rev-vdW-DF2, 0.49 (43%) in r²SCAN+rVV10, 0.33 (29%) in optB88-vdW and 0.29 (25%) in RPBE. In rev-vdW-DF2, all of them were too strong. RPBE's error is mostly that of NH₃ and two alkanes, which it binds too weakly or not at all. In rev-vdW-DF2, 7 differences between them of over 0.2 eV (0.61 on average) were 25% off, and 100% had the right sign. So rev-vdW-DF2 missed our pass mark (0.2 eV and 25%, with differences under 50% off and 85% right in sign). Trends between faces are barely tested. No measured case had a halogen, a precursor or a large ligand, or was on Mo or a compound.", "A random 75 early fragments were searched again, about three times as hard and from another seed. In rev-vdW-DF2 that found a state over 0.1 eV lower (3% of a mean formation energy) in 6 of them, by at most 0.8 eV. The larger ones among them had had about 50 to 65 starts on PET-MAD, where later ones have 112."], "first_starts_that_became_something_else_on_PET-MAD": {"CH3CH2CH2C* + H*": 14, "CH3CH2CHCH2*": 2}, "formation_energy_eV": {"reaction": "4 CH4(g) → CH3CH2CH2CH* + 4 H2(g)", "rev-vdW-DF2": 2.18, "r²SCAN+rVV10": 2.34, "optB88-vdW": 2.27, "RPBE": 3.52, "range": "1.34 eV, 52% of their mean size (0.16 eV without RPBE)", "signs": "agree"}, "in_rev-vdW-DF2": {"bonded": "C to 1 Al and 2 Ru; C to 1 Ru; H to 1 Ru", "bonds_to_the_slab_Å": {"C1–Ru(s)": [2.06, 2.15], "C1–Al(s)": [2.22], "C3–Ru(s)": [2.37], "H4–Ru(s)": [1.83]}, "own_bonds_Å": {"C1–C3": 1.5, "C3–H4": 1.22, "C3–C6": 1.53, "C6–C9": 1.53}, "bader_charge_e": -0.58, "bader_charges_e": {"C1": -0.6, "C3": -0.03, "C6": 0.06, "C9": 0.03}, "work_function_eV": {"clean": 4.91, "with_it": 4.32}, "d_band_centre_of_the_bonded_atoms_when_clean_eV": -0.83, "largest_move_of_a_slab_atom_Å": 0.17, "wavenumbers_cm-1": "55 64 119 169 215 254 315 342 423 581 668 736 815 864 999 1039 1059 1070 1137 1207 1237 1273 1315 1366 1424 1448 1450 1583 1817 2739 2922 2926 2934 2962 2994 3017", "poses_and_their_eV_above_it_on_the_structures_mesh": [["C to 1 Al and 2 Ru; C to 1 Ru; H to 1 Ru", 0.0], ["C to 1 Al and 2 Ru; C to 1 Ru; H to 1 Ru", 0.02]], "structure_Å": "C1 0.00 0.00 1.48; H2 -0.71 0.72 1.96; C3 0.15 -1.18 2.39; H4 -0.02 -2.24 1.80; H5 1.19 -1.34 2.71; C6 -0.83 -1.26 3.56; H7 -1.83 -0.97 3.20; H8 -0.52 -0.51 4.31; C9 -0.88 -2.65 4.19; H10 -1.56 -2.68 5.05; H11 -1.23 -3.40 3.46; H12 0.12 -2.97 4.53; Al(s) -1.37 0.81 -0.07; Ru(s) -0.45 -1.62 0.13; Ru(s) 1.32 0.77 0.09"}, "doubts": ["Some of these results are doubtful; see the notes after them."], "notes_on_the_results": {"doubts": ["In DFT 1 of its 5 starts didn't stay whole, and the lowest of those became CH3CH2CH2C* + H*, so this minimum may be a high and short-lived one, whose energy is no guide to how strongly the face binds it."]}, "run_times": ["a search for a fragment's poses with the learned potential PET-MAD (76 atoms): 376 s on 16 vCPUs (AMD EPYC).", "relaxations with a learned potential, and not DFT (76 atoms): 11 s on one shared H100.", "rev-vdW-DF2 relaxation of a slab, 6 runs (64 to 76 atoms): 22 to 281 s each on 16 vCPUs (AMD EPYC, Intel Xeon).", "rev-vdW-DF2 single point on a slab, with a search for lower electronic states, 3 runs (64 to 76 atoms): 15 to 615 s each on 16 vCPUs (AMD EPYC, Intel Xeon).", "r²SCAN+rVV10 single point on a slab, with a search for lower electronic states, 2 runs (64 to 76 atoms): 113 to 202 s each on 16 vCPUs (AMD EPYC, Intel Xeon).", "optB88-vdW single point on a slab, with a search for lower electronic states, 2 runs (64 to 76 atoms): 29 to 41 s each on 16 vCPUs (AMD EPYC).", "RPBE single point on a slab, with a search for lower electronic states, 2 runs (64 to 76 atoms): 24 to 42 s each on 16 vCPUs (AMD EPYC, Intel Xeon).", "rev-vdW-DF2 force constants of an adsorbate by finite differences in the DFT code, 2 runs (76 atoms): 426 to 791 s each on 16 vCPUs (Intel Xeon)."]}